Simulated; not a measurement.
{"formula": "YTiGe", "space_group": "I4/mmm", "property": "surface energy and work function", "of": {"face": "(1 0 1)", "terminations": ["half a plane of Y, with Ti at 0.69 Å beneath it as cut", "half a plane of Y, with Ge at 0.80 Å beneath it as cut"]}, "method": {"name": "r²SCAN on a slab", "program": "dft", "known_error": "In our r²SCAN tests on four faces of Fe and Ni, work functions were 0.25 to 1.0 eV too low, and Fe's mean surface energy matched measurement; other magnets' are untested."}, "notes": ["The slab was started in the crystal's magnetic order, and no other was tried at the face.", "The surface stress is rough: in our test on one face of a metal, it went from 0.8 to 1.9 N/m with the mesh and the thickness.", "The moments are sizes, for each element's outermost atoms, however deep those lie. Each is within a sphere whose radius is about 0.4 of its atom's shortest bond, so a change in that bond at the face changes the value by that alone.", "The cut leaves half of one plane on each side, and a face that ends in a whole plane can have very different values.", "The slab's two sides differ, so its energy and stress are their means, and any pair of numbers is in the order of the terminations.", "The slab is bare and stoichiometric. A learned potential (PET-OMat) chose its cut and starting positions, from which r²SCAN relaxed it, with its middle held. A reconstruction may have been missed, and no other thickness was tried.", "The remaining notes are on the crystal's structure and ground state.", "r²SCAN can give a metal moments that are too large, or that the real one lacks, and can choose the wrong order."], "structure": {"cell": {"a": 4.057, "c": 15.437}, "sites": [["Y", "4e", 0, 0, 0.1745], ["Ti", "4c", 0, 0.5, 0], ["Ge", "4e", 0, 0, 0.378]], "relaxed_in": "r²SCAN", "starting_structure": "a calculated one from the Materials Project", "slab": {"atoms": 36, "thickness_A": 11.8, "surface_cell": {"a": 4.06, "b": 15.96, "gamma": 90.0}}}, "values": {"mean_surface_energy_J_per_m2": 1.78, "work_function_eV": [3.32, 3.53], "mean_tensile_surface_stress_averaged_over_directions_N_per_m": 1.2, "outer_atoms_move_out_from_slab_middle_A": [{"Y": -0.07}, {"Y": -0.24}], "moment_within_spheres_of_topmost_atoms_μB": [{"Ti": 1.3}, {"Ti": 0.65}], "their_moment_within_spheres_in_the_crystal_μB": [{"Ti": 0.99}, {"Ti": 0.99}]}, "ground_state": {"method": "r²SCAN", "program": "dft", "energy_above_hull_meV_per_atom": 0, "magnetic_order": "ferromagnetic"}, "notes_on_the_results": {"notes": ["The cut breaks 13.9 Y–Ge (2.98 to 3.14 Å), 9.3 Y–Ti (3.37 Å), 6.2 Ti–Ge (2.77 Å), 6.2 Ti–Ti (2.87 Å) and 6.2 Y–Y (3.70 Å) bonds per nm², for the two new faces together.", "Another cut of this face gives 1.78 J/m², as the mean of its two sides.", "Another cut of this face gives 1.78 J/m²."]}, "run_times": {"this_property": ["The learned potential PET-OMat, first guess at the structure, which DFT may not use (6 atoms): 12 s on 4 vCPUs (Intel Xeon).", "The learned potential PET-OMat, screening and relaxations of candidate slabs, 3 runs (at most 96 atoms): from 26 s (1 face) to 1.8 min (12 faces) on 16 vCPUs, summing to 3.1 min.", "r²SCAN relaxation in a fixed cell, 6 runs (spin-polarised, cell with vacuum): from 24 s (12 atoms, 81 k-points, 4 steps) to 17 min (24 atoms, 36 k-points, 9 steps) on 16 vCPUs (Intel Xeon), summing to 36 min.", "r²SCAN single point, 11 runs (spin-polarised): from 16 s (12 atoms, 196 k-points, cell with vacuum) to 8.0 min (24 atoms, 84 k-points, cell with vacuum) on 16 vCPUs (Intel Xeon), summing to 37 min.", "Together these used 20 vCPU-hours.", "These runs were for 6 cuts of its faces together."]}}